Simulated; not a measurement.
{"fragment": "CH3C(C)CH", "formula": "C4H4", "face": "CoAl(110)", "about": "Part of a network of reactions for the thermal atomic layer deposition of CoAl on itself. The slab was cut from the crystal at rev-vdW-DF2's lattice (a = 2.839 Å), and is 6.2 Å thick, with its lowest 50% of atoms held and Al and Co outermost. It's the face that NiAl and RhAl have lowest in rev-vdW-DF2, and its surface energy is 5% above that of CoAl's own lowest, (210), at the middle of the film's range of chemical potentials. In rev-vdW-DF2's tests of this slab with Cl, CO and an adatom, a finer k-mesh than the energies' moved an energy of adsorption by up to 0.02 eV (0.8%), a wider cell (where the site was the same) by 0.006 eV (0.3%), and more held layers by 0.04 eV (1.9%), where the percentages are of those energies' mean size. The clean slab has no moment in rev-vdW-DF2, but r²SCAN+rVV10 has a magnetic state that is 41 meV an atom lower, which isn't used.", "method": "Plane-wave PAW DFT. rev-vdW-DF2 made the structures and vibrations, from starts that learned potentials proposed, and r²SCAN+rVV10, optB88-vdW and RPBE are single points on those structures. optB88-vdW is close kin to rev-vdW-DF2, so their agreement shows little, and RPBE has no dispersion, so it binds large fragments too weakly. A star marks what is adsorbed. Each fragment is alone in its cell on a clean face, where a film that grows is crowded and rough. Energies are electronic, with no zero-point energy unless they say so. The slab is Al32Co32, with its lowest 32 atoms held, in a cell of 0.91 nm² by 22.5 Å, with a dipole correction. Its k-mesh is 2×2 shifted for structures and 3×3 shifted for energies, which are extrapolated from a Gaussian smearing of 0.2 eV. Each energy had a search for lower electronic states. rev-vdW-DF2's also tested for a magnet, and the other methods have spin only where it found one. Free molecules and solids were relaxed in rev-vdW-DF2 too, in cells and meshes of their own, and each method has one cutoff for them and the slab. Atoms count as bonded within 1.22 times the sum of their covalent radii plus 0.1 Å, and hollows of different stacking aren't told apart. Wavenumbers are with the slab held still, so by the reduced mass the stretch of a bond to one of its atoms is too low, by up to about half where that atom is much the lighter.", "search": "The learned potential PET-MAD relaxed 112 starts, which were made by docking it at random sites. It then tried 64 changes to the lowest. Another learned potential relaxed 144 more starts. DFT relaxed 5 of the proposed structures.", "known_errors": ["Against 9 binding energies of H, O and small molecules on Ru, Rh and Ir, derived from measurements, the mean absolute error was 0.33 eV (29% of the mean size) in rev-vdW-DF2, 0.49 (43%) in r²SCAN+rVV10, 0.33 (29%) in optB88-vdW and 0.29 (25%) in RPBE. In rev-vdW-DF2, all of them were too strong. RPBE's error is mostly that of NH₃ and two alkanes, which it binds too weakly or not at all. In rev-vdW-DF2, 7 differences between them of over 0.2 eV (0.61 on average) were 25% off, and 100% had the right sign. So rev-vdW-DF2 missed our pass mark (0.2 eV and 25%, with differences under 50% off and 85% right in sign). Trends between faces are barely tested. No measured case had a halogen, a precursor or a large ligand, or was on Mo or a compound.", "A random 75 early fragments were searched again, about three times as hard and from another seed. In rev-vdW-DF2 that found a state over 0.1 eV lower (3% of a mean formation energy) in 6 of them, by at most 0.8 eV. The larger ones among them had had about 50 to 65 starts on PET-MAD, where later ones have 112."], "first_starts_that_became_something_else_on_PET-MAD": {"cyclo[C(CH3)CCH]*": 3, "CH3CCHC*": 1}, "formation_energy_eV": {"reaction": "4 CH4(g) → CH3C(C)CH* + 6 H2(g)", "rev-vdW-DF2": 4.07, "r²SCAN+rVV10": 4.44, "optB88-vdW": 4.13, "RPBE": 5.45, "range": "1.38 eV, 31% of their mean size (0.37 eV without RPBE)", "signs": "agree"}, "in_rev-vdW-DF2": {"bonded": "C to 1 Al and 2 Co; C to 1 Co; C to 1 Al and 1 Co", "bonds_to_the_slab_Å": {"C1–Co(s)": [1.82, 1.93], "C1–Al(s)": [2.13], "C2–Co(s)": [2.1], "C3–Al(s)": [1.99], "C3–Co(s)": [2.09]}, "own_bonds_Å": {"C1–C2": 1.43, "C2–C3": 1.45, "C3–H4": 1.11, "C2–C5": 1.51, "C5–H6": 1.1, "C5–H7": 1.1, "C5–H8": 1.1}, "bader_charge_e": -1.69, "bader_charges_e": {"C1": -0.92, "C2": -0.05, "C3": -0.81, "H4": 0.01, "C5": 0.02, "H6": 0.03, "H7": 0.01, "H8": 0.01}, "work_function_eV": {"clean": 5.0, "with_it": 4.5}, "d_band_centre_of_the_bonded_atoms_when_clean_eV": -0.72, "largest_move_of_a_slab_atom_Å": 0.2, "wavenumbers_cm-1": "103 123 170 200 279 360 382 502 561 569 781 876 973 996 1079 1203 1294 1348 1417 1427 2818 2933 2995 3016", "poses_and_their_eV_above_it_on_the_structures_mesh": [["C to 1 Al and 2 Co; C to 1 Co; C to 1 Al and 1 Co", 0.0], ["C to 1 Al and 2 Co; C to 1 Al and 1 Co; C to 2 Al and 1 Co", 0.12], ["C to 2 Al and 2 Co; C to 1 Co; C to 1 Al and 2 Co", 0.14], ["C to 1 Al and 2 Co; C to 1 Co; C to 2 Al and 1 Co", 0.15], ["C to 1 Al and 2 Co; C to 1 Al; C to 2 Al and 1 Co", 0.15]], "structure_Å": "C1 0.00 0.00 1.09; C2 0.85 0.82 1.90; C3 1.12 2.16 1.45; H4 1.99 2.61 1.99; C5 1.57 0.22 3.09; H6 1.00 0.46 4.01; H7 2.58 0.64 3.21; H8 1.63 -0.87 3.03; Al(s) -1.53 0.97 -0.02; Co(s) 1.21 0.84 -0.16; Co(s) -0.51 -1.30 -0.08; Al(s) 0.09 3.25 0.15"}, "run_times": ["a search for a fragment's poses with the learned potential PET-MAD (72 atoms): 505 s on 16 vCPUs (AMD EPYC).", "relaxations with a learned potential, and not DFT (72 atoms): 20 s on one shared H100.", "rev-vdW-DF2 relaxation of a slab, 6 runs (64 to 72 atoms): 17 to 121 s each on 16 vCPUs (AMD EPYC).", "rev-vdW-DF2 single point on a slab, with a search for lower electronic states, 3 runs (64 to 72 atoms): 11 to 539 s each on 16 vCPUs (AMD EPYC).", "r²SCAN+rVV10 single point on a slab, with a search for lower electronic states, 2 runs (64 to 72 atoms): 62 to 163 s each on 16 vCPUs (AMD EPYC).", "optB88-vdW single point on a slab, with a search for lower electronic states, 2 runs (64 to 72 atoms): 23 to 36 s each on 16 vCPUs (AMD EPYC).", "RPBE single point on a slab, with a search for lower electronic states, 2 runs (64 to 72 atoms): 15 to 26 s each on 16 vCPUs (AMD EPYC).", "rev-vdW-DF2 force constants of an adsorbate by finite differences in the DFT code, 2 runs (72 atoms): 179 to 255 s each on 16 vCPUs (AMD EPYC)."]}